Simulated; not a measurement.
{"formula": "Ag6Al", "space_group": "R-3", "property": "plasma frequency and Fermi velocity", "method": {"name": "r²SCAN", "program": "The DFT code and BoltzTraP2 26.3.1", "known_error": "In our tests on 28 metals, its plasma frequencies missed the measured ones by 13% in the median and were mostly too high, most of all in the magnets Fe and FeSn, at 1.7 and 2.6 times the measured."}, "notes": ["BoltzTraP2 interpolated the bands from 804 irreducible k-points. The sums over the Fermi surface are at 300 K, without spin–orbit coupling. The plasma frequency is Drude's, unscreened. All electrons are taken to have one mean free path λ, which isn't calculated. Correlations that make electrons heavier are left out."], "structure": {"cell": {"a": 7.629, "c": 7.059}, "sites": [["Ag", "18f", 0.0508, 0.2384, 0.6705], ["Al", "3a", 0, 0, 0]], "relaxed_in": "r²SCAN", "starting_structure": "a calculated one from the Alexandria database"}, "values": {"plasma_frequency_eV": 7.97, "rms_fermi_velocity_1e5_m_per_s": 12.4, "resistivity_times_mean_free_path_1e-16_ohm_m2": 9.88, "lowest_plasma_frequency_eV": 7.53, "highest_plasma_frequency_eV": 8.18, "resistivity_times_mean_free_path_along_best_axis_1e-16_ohm_m2": 9.4, "resistivity_times_mean_free_path_along_worst_axis_1e-16_ohm_m2": 11.0}, "ground_state": {"method": "r²SCAN", "program": "dft", "energy_above_hull_meV_per_atom": 24, "magnetic_order": "none"}, "notes_on_the_results": {"notes": ["The plasma frequency is 8.18 eV in the ab plane and 7.53 along c, with a root mean square of 7.97. On their own k-mesh, these sums have 0.27 states per eV and atom at the Fermi level.", "The resistivity times λ is 9.40 × 10⁻¹⁶ Ω m² in the ab plane and 11.0 along c, with a harmonic mean of 9.88."]}, "run_times": {"this_property": ["r²SCAN single point with band energies (7 atoms, 350 k-points, bands at 120 k-points): 18 s on 4 vCPUs (AMD EPYC).", "r²SCAN single point with band energies, 4 runs (7 atoms, 350 k-points): from 10 s (bands at 320 k-points) to 18 s (bands at 804 k-points) on 16 vCPUs (AMD EPYC), summing to 50 s.", "BoltzTraP2, band interpolation and Boltzmann transport, 3 runs (7 atoms, 6 bands): from 9 s (120 irreducible k-points) to 13 s (342 irreducible k-points) on 4 vCPUs (AMD EPYC), summing to 34 s.", "Together these used 17 vCPU-minutes."]}}